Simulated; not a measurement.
{"formula": "Ni3Cu", "space_group": "I4/mmm", "property": "orbital make-up of the electronic states", "method": {"name": "r²SCAN, with Löwdin's projections of the states", "program": "our DFT code", "known_error": "In our tests on 61 crystals, our DFT code and VASP agreed within 0.05 eV on a centre and 1 point on a share nine times in ten, but another choice of orbitals often changes a share by 10 to 60% of itself, and typically moves a centre by 0.1 eV, or by 0.3 for an early metal's d and 0.7 for a metal's p."}, "notes": ["Our DFT code projects the states on free atoms' orbitals, made orthogonal by Löwdin's method, and our own script averages over energy, so counts and shares are approximate.", "A shell's centre is the mean energy of the middle 80% of its filled states, over all its element's atoms, and its marks are the means around their 10% and 90% points. Its count includes its share of the bonds, so a formally empty shell has one too.", "Energies are from the Fermi level, and states are counted down to −12 eV. A shell may have gaps between its marks, so its centre is a mean and needn't be a level. Weight in a distant band can pull a mark far out, and the centre too.", "Densities of states are of both spins, and are converged to about 5%, except beside narrow peaks and in dips. Those at the Fermi level are averaged over about 0.1 eV, so beside a steep edge they take in its tail.", "The rest of the states lies in shells that aren't named, such as most elements' outer s, or in no orbital, as between the atoms. Most metals' empty p shells aren't projected on, so their neighbours' counts and shares take in part of that weight.", "The remaining notes are on the crystal's structure and ground state.", "r²SCAN can give a metal moments that are too large, or that the real one lacks, and can choose the wrong order."], "caution": "The crystal's structure or ground state is in some doubt; see the notes after the results.", "values": {"filled_shells": {"Ni 3d": {"electrons_per_atom": 8.8, "centre_eV": -2.12, "lower_mark_eV": -4.2, "upper_mark_eV": -0.7}, "Cu 3d": {"electrons_per_atom": 9.7, "centre_eV": -3.12, "lower_mark_eV": -4.6, "upper_mark_eV": -1.3}}, "states_at_the_fermi_level_per_eV_per_atom": 0.84, "mean_states_per_eV_per_atom_in_ranges_from_the_fermi_level": {"−1.5 to 0 eV": 1.93, "−0.3 to 0 eV": 0.82, "0 to 0.3 eV": 0.94, "0 to 1.5 eV": 0.55}, "shares_at_the_fermi_level_percent": {"Ni 3d": 83, "Cu 3d": 7, "the rest": 11}, "states_at_the_fermi_level_per_eV_per_atom_of_its_element": {"Ni 3d": 0.92, "Cu 3d": 0.22}}, "structure": {"cell": {"a": 3.507, "c": 6.966}, "sites": [["Ni", "2a", 0, 0, 0], ["Ni", "4d", 0, 0.5, 0.25], ["Cu", "2b", 0, 0, 0.5]], "relaxed_in": "r²SCAN", "starting_structure": "a calculated one from the Materials Project"}, "ground_state": {"method": "r²SCAN", "program": "our DFT code", "energy_above_hull_meV_per_atom": 41, "magnetic_order": "ferromagnetic"}, "notes_on_the_results": {"notes": ["Within 1.5 eV of the Fermi level the density of states, per eV and atom and averaged over about 0.1 eV, is highest (3.09) at −1.00 eV. Within 1.5 eV of the Fermi level it is lowest (0.27) at the upper end of that range.", "The remaining notes are on the crystal's structure and ground state.", "Another structure of this formula, one from Alexandria in space group R-3m, lies 15 meV per atom below the crystal."]}, "run_times": {"this_property": ["Our DFT code, r²SCAN single point with density of states (4 atoms, 11×11×11 k-mesh, 21×21×21 k-mesh for the density of states, spin-polarised): 27 s on 16 vCPUs (AMD EPYC)."]}}